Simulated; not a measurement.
{"formula": "Cr2O3", "space_group": "R-3c", "property": "relaxed structure and ground state", "method": {"name": "r²SCAN", "program": "ABINIT 10.8.3", "in_general": "The crystal is relaxed with density functional theory in ABINIT, a plane-wave PAW code, using r²SCAN, a meta-GGA functional, with spin. DFT starts from a learned potential's guess (PET-MAD or PET-OMat) where that lies near the starting structure, and from the starting structure too where the guess goes far. A few collinear magnetic orders are tried wherever a moment survives, and the relaxation keeps the starting symmetry unless such an order lowers it. All this is at 0 K, for perfectly ordered crystals, without zero-point energy, spin–orbit coupling, a Hubbard U or long-range dispersion forces. ABINIT's PAW files are the JTH set, which was made with PBE.", "caveats": ["With this program's PAW files, the formation energies of some oxides, nitrides and fluorides lay 0.04 to 0.07 eV per atom from another program's in tests."]}, "values": {"volume_Å3_per_atom": 9.64, "density_g_per_cm3": 5.24, "formation_energy_eV_per_atom": -2.442, "band_gap_eV": 2.58, "least_direct_gap_eV": 2.62, "magnetic_order": "antiferromagnetic", "net_spin_moment_μB_per_formula_unit": 0.0, "largest_atomic_spin_moment_μB": 2.35}, "structure": {"cell": {"a": 4.946, "c": 13.647}, "sites": [["Cr", "12c", 0, 0, 0.153], ["O", "18e", 0.3075, 0, 0.25]], "relaxed_in": "r²SCAN", "starting_structure": "a measured one from the Crystallography Open Database", "before_relaxation": {"space_group": "R-3c", "cell": {"a": 4.957, "c": 13.592}, "sites": [["Cr", "12c", 0, 0, 0.1525], ["O", "18e", 0.3057, 0, 0.25]]}}, "measured": ["Measured at an unlisted temperature: a = 4.957 Å and c = 13.592 Å (Sawada, Materials Research Bulletin, 1994; COD 9015000). The relaxed volume is the same. In the measured cell, the relaxed fractional coordinates put every atom within 0.01 Å of its measured place."], "notes_on_the_results": {"notes": ["Relaxed Cr₂O₃: space group R-3c, 10 atoms in the primitive cell, 9.64 Å³ per atom, 5.24 g/cm³", "Neighbours: Cr has 6 O (3 at 1.96 and 3 at 2.02 Å) [CrO₆ octahedron, angles 82 to 98°]. O has 4 Cr (2 at 1.96 and 2 at 2.02 Å). The shortest Cr–Cr distance is 2.65 Å.", "Formation energy: −2.442 eV per atom, from antiferromagnetic bcc Cr (space group Im-3m) and O₂ molecules.", "Magnetism: antiferromagnetic, with no net moment. Spins are opposed in all of the Cr–Cr pairs at 2.65 Å and in all at 2.88 Å. The spins form alternating (012) layers, 1.4 to 2.2 Å apart. The moments within atomic spheres, whose radii are about 0.4 of each atom's shortest bond and so grow with it, are Cr ±2.35 μB.", "This is the lowest state found from 12 collinear starts. On the structure relaxed from parallel spins, rougher runs with fewer k-points give the states these energies in meV per Cr, by the share of Cr–Cr pairs that are opposed: this order (all at 2.70 Å, all at 2.92 Å and none at 3.66 Å), −57; all at 2.70 Å, 2/3 at 2.92 Å and 1/3 at 3.66 Å, −39; all at 2.70 Å, half at 2.92 Å and half at 3.66 Å, −30; none at 2.70 Å, all at 2.92 Å and all at 3.66 Å, −24; parallel, 0. With each relaxed and with the full k-points, this state lies 72 meV per Cr below parallel spins. The list leaves out further states, from −20 up.", "Band gap (r²SCAN): 2.58 eV, indirect, from a point near k = (0.2, 0.2, 0) to a point near k = (0, 0.37, 0.67). The least direct gap is 2.62 eV, at a point near k = (0, 0.39, 0.78). Here k is in the reciprocal axes of the conventional cell."]}, "run_times": {"this_calculation": ["ABINIT, r²SCAN single point, 15 runs: from 64 s (10 atoms, 4×4×4 k-mesh, light settings) to 9.7 min (20 atoms, 32 k-points, spin-polarised, light settings) on 16 vCPUs, summing to 68 min.", "The learned potential PET-OMat, finite-difference Hessian to precondition DFT's relaxation, 3 runs: from 7 s to 10 s (both of those: 10 atoms) on 4 vCPUs (AMD EPYC), summing to 25 s.", "ABINIT, r²SCAN relaxation, 3 runs (spin-polarised, 3 steps): from 8.3 min (10 atoms, 4×4×4 k-mesh) to 22 min (20 atoms, 24 k-points) on 16 vCPUs (AMD EPYC), summing to 46 min.", "ABINIT, r²SCAN single point with band energies (10 atoms, 6×6×6 k-mesh, bands at 135 k-points, spin-polarised): 7.3 min on 16 vCPUs (AMD EPYC).", "Together these used 32 vCPU-hours."]}}